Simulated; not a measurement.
{"formula": "Ba2SmInTe5", "space_group": "Cmc2_1", "property": "an insulator's quasiparticle gap, as photoemission measures it", "method": {"name": "G₀W₀, starting from the crystal as relaxed in r²SCAN+rVV10", "program": "dft", "settings": {"start": "PBE"}, "as_run": ["G₀W₀ from PBE, by the DFT code, on the structure that r²SCAN+rVV10 relaxed in the DFT code, with the screening's full dependence on frequency and without spin–orbit coupling or phonons."], "by_quantity": ["band gap, least direct gap: G₀W₀ from PBE"], "in_general": "One step of many-body perturbation theory corrects a starting functional's band edges for screened exchange and correlation. Excitons, phonons and spin–orbit coupling, which usually lower absorption edges, are left out. Started from r²SCAN it averaged 0.1 eV above 24 simple solids' measured gaps, and started from HSE06 0.3, scattering by 0.2. From r²SCAN, shallow filled d levels left gaps too narrow, by 1.4 eV in CuCl and 0.5 in ZnO, probably partly because our basis is incomplete. The DFT code calculates the quasiparticle levels. Our own scripts extrapolate them in plane waves and k-points, interpolate the corrections onto the crystal's denser bands, and for heavy atoms may estimate spin–orbit coupling from its effect in r²SCAN.", "caveats": ["One step of GW depends on its start. From PBE it usually leaves gaps too narrow, most with shallow filled d levels, or where it more than doubles PBE's gap.", "Our PAW files hold the 4f electrons of Sm in the core, as those of a trivalent ion, so its 4f moments and levels are left out unless a method treats that shell by name."]}, "notes": ["G₀W₀ from PBE, by the DFT code, on the structure that r²SCAN+rVV10 relaxed in the DFT code, with the screening's full dependence on frequency and without spin–orbit coupling or phonons."], "values": {"band_gap_by_G₀W₀_from_PBE_in_eV": 1.49, "least_direct_gap_by_G₀W₀_from_PBE_in_eV": 1.49, "excess_of_the_least_direct_gap_over_the_band_gap_by_G₀W₀_from_PBE_in_eV": 0}, "structure": {"cell": {"a": 4.571, "b": 20.313, "c": 14.19}, "sites": [["Ba", "4a", 0, 0.1186, 0], ["Ba", "4a", 0, 0.1292, 0.3657], ["Sm", "4a", 0, 0.2091, 0.6646], ["In", "4a", 0, 0.4437, 0.2482], ["Te", "4a", 0, 0.0474, 0.6315], ["Te", "4a", 0, 0.2923, 0.018], ["Te", "4a", 0, 0.3107, 0.3204], ["Te", "4a", 0, 0.358, 0.6808], ["Te", "4a", 0, 0.4959, 0.9205]], "relaxed_in": "r²SCAN+rVV10", "starting_structure": "a measured one from the Crystallography Open Database"}, "notes_on_the_results": {"notes": ["Band gap by G₀W₀: 1.49 eV, direct, at Γ.", "In PBE, G₀W₀'s two edge states lie 0.69 eV apart. With bare exact exchange in place of PBE's exchange and correlation they would lie 5.8 eV apart, so screening takes back 4.3 eV. The quasiparticles' weights Z are 0.75 at the top and 0.77 at the bottom.", "Convergence: 24 k-points, with the screening and the empty bands cut off at 100 eV, give an unconverged 1.41 eV. Extrapolating the mesh, from 10 and 24 points, changes that by +0.04 eV. Extrapolating the basis, by runs with harder PAW files and cutoffs of up to 260 eV on a coarser mesh, and by a remainder that is fitted to higher cutoffs in small cells, changes it by +0.04 eV. The numerical error is about ±0.06 eV, mostly from the basis.", "The 4f electrons of Sm are held in the core, so this is the gap between the other bands, and any 4f level inside it is missed. There is no harder PAW file with that core, so every run has the usual one for Sm. Spin–orbit coupling on In and Te can narrow the gap by tenths of an eV or more where their p or d states form a band edge, above all a degenerate one, and any change that the coupling has been found to make in this crystal's gap by another method is a guide to how much."], "on_the_method": {"caveats": ["The numerical error is about ±0.06 eV, mostly from the basis."], "uncertainty_of_the_calculation": {"band gap": "0.06 eV"}}}, "run_times": {"this_calculation": ["G₀W₀@PBE quasiparticle energies with their ground state, 3 runs (18 atoms): from 4.3 min (3 k-points, 1,742 bands, 105 eV screening cutoff) to 48 min (10 k-points, 1,620 bands, 100 eV screening cutoff) on 16 vCPUs, summing to 61 min.", "G₀W₀@PBE quasiparticle energies with their ground state (18 atoms, 3 k-points, 1,620 bands, 100 eV screening cutoff): 20 min on 4 vCPUs (AMD EPYC).", "G₀W₀@PBE quasiparticle energies with their ground state, 3 runs (18 atoms): from 15 min (3 k-points, 3,303 bands, 165 eV screening cutoff) to 47 min (24 k-points, 1,620 bands, 100 eV screening cutoff) on 60 vCPUs (AMD EPYC), summing to 1.8 h.", "r²SCAN+rVV10 single point with band energies, 2 runs (18 atoms, 20 k-points): 25 s (bands at 1 k-point) and 34 s (bands at 5 k-points) on 4 vCPUs (AMD EPYC).", "Together these used 127 vCPU-hours."]}}